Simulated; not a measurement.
{"formula": "Ba5Mo2O10", "space_group": "Cc", "property": "pair of antisites", "of": {"defect": "Ba and Mo on each other's sites", "charge": 0}, "method": {"name": "r²SCAN+U (U = 2.7 eV on Mo) supercell, relaxed in a fixed cell", "program": "dft", "known_error": "It wasn't checked against measurement; in our tests larger cells changed it by up to 0.52 eV, and may change it by more where the two atoms aren't neighbours or leave their sites."}, "notes": ["Only the neutral defect was calculated, though in a crystal with a gap a charged one may cost less.", "An element's sites are numbered in the order in which the structure lists them.", "The remaining notes are on the crystal's structure and ground state.", "The gap in r²SCAN+U may be too narrow, but a U on Mo or W can also open a gap in a crystal that is really a metal.", "r²SCAN+U can choose the wrong magnetic order, or give one to a crystal that really has none.", "A U can give moments to a compound with one d electron that really has none, as it does the metal SrVO₃, and VO₂, whose ions really pair."], "caution": "Some of these results are doubtful; see the notes after them.", "values": {"energy_to_exchange_two_nearby_atoms_eV": null}, "structure": {"cell": {"a": 6.073, "b": 10.513, "c": 17.877, "beta": 90.46}, "sites": [["Ba", "4a", 0, 0, 0], ["Ba", "4a", 0.0042, -0.0027, 0.2283], ["Ba", "4a", 0.0137, 0.3365, 0.1156], ["Ba", "4a", 0.0079, 0.3164, 0.8825], ["Ba", "4a", 0.0249, 0.3458, 0.3451], ["Mo", "4a", 0.0117, 0.333, 0.5349], ["Mo", "4a", 0.4984, 0.1658, 0.1919], ["O", "4a", 0.2181, 0.4185, 0.6145], ["O", "4a", 0.2468, 0.2428, 0.4948], ["O", "4a", 0.234, 0.2732, 0.7454], ["O", "4a", 0.2493, 0.231, 0.2424], ["O", "4a", 0.2805, 0.098, 0.1085], ["O", "4a", 0.3033, 0.2594, 0.9726], ["O", "4a", 0.431, 0.4283, 0.364], ["O", "4a", 0.4908, 0.3153, 0.1175], ["O", "4a", 0.461, 0.0068, 0.2458], ["O", "4a", 0.4877, 0.0174, 0.9799]], "relaxed_in": "r²SCAN+U (U = 2.7 eV on Mo)", "starting_structure": "a guess, made by putting other elements into another crystal's structure, and relaxing or resizing it with learned potentials"}, "ground_state": {"method": "r²SCAN+U", "program": "dft", "energy_above_hull_meV_per_atom": 30, "magnetic_order": "antiferromagnetic"}, "notes_on_the_results": {"notes": ["Those differ slightly, which adds to the error of any difference between the runs, and can by itself fail a check.", "Its energy isn't settled. With both atoms back on their own sites, the supercell doesn't return to the crystal's state, but stays 0.43 eV above it. It changes the moments of atoms over 5.0 Å away by up to 0.5 μB, so the supercell has left the crystal's magnetic state. It changes how the orbitals are filled over 5.0 Å away, so the supercell has left the crystal's state. In a supercell of 136 atoms that repeats every 12.1 Å, the calculation gave 3.15 eV for the exchange of Ba5–Mo1 (3.40 Å). Relaxed again without the swap, the supercell stays 0.43 eV above the undistorted crystal, so the swap is set against the undistorted one, with only 0.05 eV taken off for that. The cell's net moment changed by 4.00 μB. A lone swap's energy in this crystal may be very different, so nothing here counts as a value. A learned potential (PET-OMat) finds the crystal itself ready to distort, which may be its own error, so DFT started from the undistorted crystal. Other minima weren't looked for, and one may be lower.", "The remaining notes are on the crystal's structure and ground state.", "A U works against bonds between atoms of Mo or W, and favours moments in their place. In this crystal, atoms of Mo or W have moments, and their polyhedra share edges or faces. Not all such neighbours really bond. But if these do, their moments, their couplings and the gap may be false, and a form with shorter bonds may be more stable. An oxide may also seem much more stable than it is: of 36 with such moments, the U lowered the energy above the hull in 28, and by over 100 meV per atom in 11."]}, "run_times": {"this_property": ["The learned potential PET-OMat, relaxations of a supercell with an antisite pair (136 atoms, 23 defect positions): 6.0 min on 16 vCPUs (AMD EPYC).", "r²SCAN+U relaxation in a fixed cell, 28 runs (136 atoms, 3 k-points, spin-polarised): from 2.0 min (2 steps) to 30 min (61 steps) on 16 vCPUs (AMD EPYC), summing to 6.2 h.", "r²SCAN+U single point, 28 runs (spin-polarised): from 36 s (68 atoms, 6 k-points) to 4.3 min (136 atoms, 8 k-points) on 16 vCPUs (AMD EPYC), summing to 57 min.", "r²SCAN+U single point (136 atoms, 3 k-points, spin-polarised): 22 min on 16 vCPUs (AMD EPYC).", "r²SCAN+U single point (136 atoms, 3 k-points, spin-polarised): 13 min on 32 vCPUs (AMD EPYC).", "r²SCAN+U relaxation in a fixed cell, unconverged, 11 runs (136 atoms, 3 k-points, spin-polarised): from 26 min (62 steps) to 34 min (61 steps) on 16 vCPUs (AMD EPYC), summing to 5.5 h.", "r²SCAN+U single point, with its SCF unconverged (136 atoms, 3 k-points, spin-polarised): 37 min on 16 vCPUs (AMD EPYC).", "r²SCAN+U relaxation in a fixed cell (136 atoms, 3 k-points, spin-polarised, 42 steps): 3.5 h on 16 vCPUs (AMD EPYC).", "Together these used 282 vCPU-hours.", "Its runs, timed or not, include those on the perfect crystal."]}}